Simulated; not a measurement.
{"material": "amorphous SiO₂/largely crystalline HfO₂ with an oxide layer of 75% Zr and 25% Ge", "family": "dipole layers between amorphous silica and largely crystalline hafnia", "design": {"dopant": "Zr", "codopant": "Ge", "share": 25}, "added_cations_1e14_per_cm2": {"Ge": 1.81, "Zr": 5.44}, "method": "Learned potentials made this structure. NEP89 quenched the two films, and PET-MAD relaxed them, and then, with every mass set to 25 u, melted the middle of the stack at 5000 K, held it at 3200 K for 4.5 ps, cooled it to 1400 K in 9 ps and then to 100 K, and relaxed it. r²SCAN at 500 eV (PAW, Γ point, dipole correction) then relaxed it for up to 12 steps, towards 0.12 eV/Å. Atoms tagged 0 stayed where the potentials put them, and those tagged 2 moved as one body. The undoped stacks' and crystalline oxides' values were calculated beforehand in the DFT code, with the same PAW files. A threshold shift is the vacuum step of a blank, which is the same stack with a layer of HfO₂, less this stack's.", "check_against_measurements": "This method missed its check: for six elements, differences between mean shifts were 0.32 V off, where 0.25 was allowed and predicting no change gives 0.44. That supports a large change's direction, and not its size. The other quantities are unchecked. No measured shift was compared for Ge. No measured shift was compared for Zr.", "limits": "There is no silicon channel, gate metal or fixed charge, and the layer was put at the interface by hand. The potentials have no explicit long-range electrostatics. PET-MAD's energies favour large dipoles more than r²SCAN's do, so it probably exaggerates differences between layers. The slab's free faces can set its gap. The melt's height is fixed by an assumed volume for each oxide, which the added thickness mostly repeats.", "note": "This is one small glass. Its step scatters from glass to glass by 0.6 to 1.2 V, depending on the layer, so only the mean of many is a prediction. A state's shares are as the DFT code divides it among the atoms, and another division would give other shares.", "zero_of_the_shifts": "The blank only adds HfO₂ to HfO₂, which should shift nothing, yet its vacuum step lies 0.26 ± 0.05 V from that of the stack with no layer, for an unknown cause. So the zero of these shifts is unsure by about that much, and those from the blank were mostly more negative than the measured ones. This layer's mean shift is negative from the blank and positive from the stack with no layer, so the calculation doesn't show which way it moves a threshold.", "threshold_shift_of_all_cells_V": {"mean": -0.097, "standard_error": 0.07, "cells": 127, "mean_from_the_stack_with_no_layer": 0.168}, "r2SCAN": {"vacuum_step_hafnia_less_silica_eV": -1.529, "slab_gap_eV": 4.493, "highest_filled_state_shares": {"O": 0.94, "Si": 0.0, "Hf": 0.04, "Zr": 0.02, "Ge": 0.0}, "lowest_empty_state_shares": {"O": 0.38, "Si": 0.0, "Hf": 0.58, "Zr": 0.03, "Ge": 0.0}, "threshold_shift_V": 0.004, "largest_force_left_eV_per_angstrom": 0.082, "dopants": {"Ge": {"effective_coordination_number": 3.96, "oxygen_bond_angstrom": 1.74, "share_of_its_oxygens_on_Si": 0.5, "share_of_its_oxygens_on_Hf": 0.25}, "Zr": {"effective_coordination_number": 4.71, "oxygen_bond_angstrom": 2.037, "share_of_its_oxygens_on_Si": 0.27, "share_of_its_oxygens_on_Hf": 0.62}}, "Si_O_Si_bridges": 40, "oxygens_on_one_Si": 16, "O_O_bonds": 0}, "structure_from_the_learned_potentials": {"cell_angstrom": [10.5, 10.5, 29.0], "elements": "O Si Si O O O Si O O O O Si O Si Si O Si Si O O O Si Si O O O O O O O O O Si O O O Si Si O O O Si O O O O Si O Si O Si O O O O Si O O Si Si O O Si Si O O Si O Si O O O Hf O O Hf O O Hf O O O Hf Hf Hf O O Hf O O Hf O O Hf O O O Hf O O O O O O Hf Hf O O O O O O O O O O O Hf Hf O O O O O O Hf Hf O O Hf O O Hf Hf Hf O O O O Hf O Hf Hf Hf O Zr O O O O Zr Zr O Zr Ge O Zr O O O Zr O O O Ge O O O", "tags": "110111100111101011111011101101111001010000000011000001100111110010010000122122112221122122111222111111122111211212221221112122122211222221111221111111111111111111111111", "positions_angstrom": [[1.573, 2.8, 9.853], [1.688, 8.092, 9.511], [0.545, 3.571, 8.877], [0.648, 1.911, 12.165], [10.073, 4.365, 9.88], [8.702, 2.975, 11.705], [4.764, 1.59, 11.493], [4.433, 6.752, 5.29], [5.133, 9.379, 5.786], [7.672, 9.336, 9.897], [4.848, 5.464, 9.513], [9.544, 6.935, 11.022], [9.076, 1.144, 13.529], [8.955, 9.348, 6.927], [5.296, 8.741, 15.319], [5.259, 4.156, 5.346], [10.421, 4.896, 15.958], [7.258, 8.765, 11.351], [3.783, 8.7, 15.968], [5.196, 2.386, 10.065], [9.254, 5.542, 11.797], [8.358, 6.497, 8.181], [7.852, 5.993, 14.669], [5.345, 1.925, 12.985], [2.112, 4.05, 12.328], [4.256, 7.725, 7.728], [8.711, 6.72, 9.687], [10.415, 3.294, 16.35], [6.817, 6.023, 8.104], [5.753, 10.251, 15.009], [8.683, 8.013, 11.901], [7.232, 9.824, 12.556], [5.828, 0.997, 9.363], [9.848, 2.943, 7.903], [9.446, 10.3, 8.141], [5.381, 7.907, 13.965], [4.066, 5.213, 5.724], [1.897, 2.701, 11.484], [5.896, 3.523, 7.757], [5.955, 1.586, 5.831], [10.474, 4.151, 5.614], [6.244, 3.152, 6.211], [1.408, 8.662, 7.964], [2.59, 8.597, 5.723], [10.284, 9.016, 6.001], [8.441, 7.936, 7.501], [8.735, 4.314, 10.801], [9.419, 0.603, 10.787], [6.064, 0.06, 6.445], [7.864, 3.404, 6.024], [1.165, 8.214, 6.431], [2.559, 4.74, 5.277], [1.379, 4.453, 7.78], [7.43, 1.271, 9.187], [3.152, 1.669, 11.605], [1.242, 4.994, 6.228], [0.971, 6.608, 6.26], [2.542, 6.706, 9.343], [9.568, 1.655, 12.045], [8.565, 0.153, 9.484], [5.33, 0.183, 10.743], [7.319, 4.362, 9.968], [9.262, 3.897, 6.689], [3.867, 6.323, 8.517], [0.443, 7.564, 10.52], [5.434, 0.229, 7.945], [4.122, 8.143, 6.13], [4.37, 5.612, 12.571], [6.134, 4.733, 8.818], [9.126, 5.378, 7.33], [7.634, 10.082, 6.288], [3.843, 5.244, 7.323], [0.496, 7.662, 18.083], [5.574, 7.658, 21.907], [5.573, 10.381, 21.713], [8.785, 9.39, 13.708], [9.073, 7.658, 21.905], [7.325, 5.172, 23.668], [2.051, 10.256, 19.539], [7.312, 1.11, 20.049], [9.076, 10.381, 21.714], [0.323, 2.731, 23.718], [9.074, 3.879, 23.295], [0.527, 2.401, 18.328], [8.21, 8.54, 16.797], [3.823, 5.172, 23.668], [9.072, 2.407, 21.905], [3.948, 2.155, 17.971], [3.823, 7.98, 23.72], [7.323, 2.73, 23.723], [5.702, 10.169, 19.629], [7.054, 8.852, 20.326], [0.551, 0.725, 15.793], [9.075, 9.128, 23.297], [0.324, 7.98, 23.719], [0.324, 10.423, 23.67], [7.73, 4.037, 18.697], [9.072, 5.424, 19.333], [3.709, 1.312, 15.998], [3.832, 0.938, 19.969], [7.282, 2.108, 16.017], [2.098, 9.024, 17.748], [0.357, 9.056, 19.618], [0.322, 5.173, 23.668], [2.074, 3.878, 23.294], [9.289, 1.557, 15.623], [2.46, 3.531, 18.467], [10.104, 5.688, 17.396], [7.323, 10.421, 23.67], [2.219, 6.468, 18.063], [0.374, 6.394, 20.01], [9.075, 5.132, 21.71], [0.103, 3.948, 19.485], [2.074, 10.381, 21.713], [5.574, 5.132, 21.712], [5.574, 2.407, 21.907], [3.965, 5.814, 15.336], [5.574, 3.879, 23.295], [7.323, 6.543, 22.194], [7.791, 9.995, 18.113], [7.066, 5.75, 13.284], [4.945, 3.36, 16.371], [2.074, 2.406, 21.905], [7.309, 6.136, 20.113], [3.824, 2.731, 23.721], [3.823, 1.292, 22.196], [5.708, 5.034, 19.609], [7.324, 7.98, 23.722], [2.073, 5.132, 21.712], [2.074, 9.128, 23.296], [0.576, 1.169, 19.986], [5.572, 0.88, 17.935], [0.323, 6.542, 22.194], [5.574, 9.128, 23.297], [0.322, 1.292, 22.195], [2.073, 7.658, 21.903], [3.824, 10.422, 23.671], [9.216, 1.65, 17.811], [0.088, 9.4, 13.054], [1.987, 5.13, 19.588], [1.27, 5.28, 15.207], [7.323, 1.292, 22.196], [3.823, 6.543, 22.194], [7.265, 2.102, 18.226], [8.503, 10.154, 15.555], [2.642, 5.498, 13.673], [6.891, 5.474, 15.883], [9.19, 5.125, 14.89], [2.13, 1.053, 17.95], [6.108, 7.634, 11.324], [1.905, 9.093, 12.495], [8.767, 9.497, 19.792], [4.198, 8.849, 19.24], [2.295, 10.35, 15.906], [5.224, 5.086, 16.227], [2.682, 10.112, 13.984], [5.504, 1.658, 15.005], [5.092, 5.867, 17.834], [6.097, 8.163, 16.632], [2.086, 7.246, 13.067], [3.856, 7.64, 17.722], [5.354, 3.179, 19.069], [3.856, 5.911, 20.085], [8.891, 7.608, 18.607], [5.666, 6.676, 12.743], [2.34, 9.186, 10.482], [8.187, 7.611, 14.811], [10.208, 8.41, 16.493]]}, "structure_after_r2SCAN": {"cell_angstrom": [10.5, 10.5, 29.0], "elements": "O Si Si O O O Si O O O O Si O Si Si O Si Si O O O Si Si O O O O O O O O O Si O O O Si Si O O O Si O O O O Si O Si O Si O O O O Si O O Si Si O O Si Si O O Si O Si O O O Hf O O Hf O O Hf O O O Hf Hf Hf O O Hf O O Hf O O Hf O O O Hf O O O O O O Hf Hf O O O O O O O O O O O Hf Hf O O O O O O Hf Hf O O Hf O O Hf Hf Hf O O O O Hf O Hf Hf Hf O Zr O O O O Zr Zr O Zr Ge O Zr O O O Zr O O O Ge O O O", "tags": "110111100111101011111011101101111001010000000011000001100111110010010000122122112221122122111222111111122111211212221221112122122211222221111221111111111111111111111111", "positions_angstrom": [[1.536, 2.706, 9.797], [1.722, 8.09, 9.472], [0.545, 3.571, 8.877], [0.622, 1.846, 12.133], [10.099, 4.367, 9.89], [8.717, 2.983, 11.68], [4.718, 1.569, 11.411], [4.433, 6.752, 5.29], [5.133, 9.379, 5.786], [7.626, 9.336, 9.779], [4.848, 5.463, 9.509], [9.594, 6.944, 10.995], [8.99, 1.057, 13.398], [8.955, 9.348, 6.927], [5.212, 8.627, 15.006], [5.259, 4.156, 5.346], [10.358, 4.752, 15.697], [7.2, 8.72, 11.205], [3.698, 8.589, 15.642], [5.157, 2.391, 10.01], [9.32, 5.56, 11.79], [8.358, 6.497, 8.181], [7.821, 5.865, 14.381], [5.334, 1.939, 12.865], [2.052, 4.004, 12.194], [4.256, 7.725, 7.728], [8.804, 6.687, 9.654], [10.32, 3.16, 16.112], [6.817, 6.023, 8.104], [5.697, 10.132, 14.765], [8.638, 8.004, 11.777], [7.151, 9.762, 12.414], [5.815, 1.01, 9.332], [9.848, 2.943, 7.903], [9.446, 10.3, 8.141], [5.296, 7.823, 13.636], [4.066, 5.213, 5.724], [1.857, 2.623, 11.417], [5.896, 3.523, 7.757], [5.955, 1.586, 5.831], [10.474, 4.151, 5.614], [6.244, 3.152, 6.211], [1.408, 8.662, 7.964], [2.59, 8.597, 5.723], [10.284, 9.016, 6.001], [8.441, 7.936, 7.501], [8.751, 4.336, 10.798], [9.39, 0.583, 10.731], [6.064, 0.06, 6.445], [7.864, 3.404, 6.024], [1.165, 8.214, 6.431], [2.559, 4.74, 5.277], [1.379, 4.453, 7.78], [7.414, 1.302, 9.164], [3.113, 1.608, 11.543], [1.242, 4.994, 6.228], [0.971, 6.608, 6.26], [2.524, 6.678, 9.324], [9.542, 1.63, 11.975], [8.528, 0.16, 9.436], [5.301, 0.174, 10.679], [7.326, 4.383, 9.976], [9.262, 3.897, 6.689], [3.867, 6.323, 8.517], [0.481, 7.635, 10.532], [5.434, 0.229, 7.945], [4.122, 8.143, 6.13], [4.316, 5.487, 12.344], [6.134, 4.733, 8.818], [9.126, 5.378, 7.33], [7.634, 10.082, 6.288], [3.843, 5.244, 7.323], [0.449, 7.518, 17.76], [5.547, 7.507, 21.586], [5.546, 10.23, 21.392], [8.731, 9.321, 13.541], [9.047, 7.506, 21.584], [7.299, 5.02, 23.347], [2.011, 10.095, 19.238], [7.286, 0.971, 19.75], [9.049, 10.23, 21.392], [0.296, 2.58, 23.397], [9.047, 3.728, 22.974], [0.475, 2.255, 18.076], [8.102, 8.361, 16.54], [3.796, 5.021, 23.347], [9.045, 2.256, 21.584], [3.889, 2.003, 17.749], [3.796, 7.829, 23.399], [7.296, 2.579, 23.402], [5.727, 9.984, 19.293], [7.076, 8.721, 20.124], [0.481, 0.582, 15.586], [9.048, 8.977, 22.976], [0.298, 7.829, 23.398], [0.298, 10.271, 23.349], [7.672, 3.937, 18.416], [9.035, 5.303, 19.051], [3.665, 1.206, 15.792], [3.8, 0.784, 19.646], [7.246, 2.029, 15.816], [2.058, 8.873, 17.45], [0.322, 8.917, 19.303], [0.296, 5.021, 23.347], [2.048, 3.727, 22.973], [9.222, 1.419, 15.46], [2.399, 3.379, 18.192], [10.036, 5.557, 17.11], [7.297, 10.27, 23.349], [2.176, 6.318, 17.737], [0.349, 6.263, 19.692], [9.049, 4.98, 21.389], [0.055, 3.816, 19.192], [2.048, 10.23, 21.392], [5.548, 4.981, 21.391], [5.548, 2.256, 21.586], [3.957, 5.791, 15.143], [5.548, 3.727, 22.974], [7.296, 6.392, 21.873], [7.566, 9.762, 17.881], [7.007, 5.62, 13.009], [4.884, 3.272, 16.117], [2.048, 2.255, 21.584], [7.275, 6.026, 19.806], [3.797, 2.58, 23.4], [3.797, 1.14, 21.875], [5.689, 4.903, 19.312], [7.298, 7.829, 23.401], [2.046, 4.981, 21.39], [2.047, 8.977, 22.974], [0.534, 1.013, 19.703], [5.54, 0.779, 17.632], [0.296, 6.391, 21.873], [5.548, 8.977, 22.976], [0.296, 1.141, 21.874], [2.047, 7.507, 21.582], [3.797, 10.271, 23.35], [9.151, 1.454, 17.612], [0.053, 9.338, 12.954], [1.959, 5.002, 19.268], [1.24, 5.127, 15.007], [7.296, 1.141, 21.875], [3.796, 6.392, 21.873], [7.193, 2.01, 17.975], [8.405, 10.024, 15.402], [2.616, 5.443, 13.51], [6.881, 5.341, 15.609], [9.163, 5.003, 14.6], [2.067, 0.901, 17.679], [6.099, 7.548, 11.085], [1.87, 9.049, 12.355], [8.744, 9.37, 19.489], [4.22, 8.689, 18.876], [2.243, 10.257, 15.677], [5.219, 4.974, 15.967], [2.685, 10.118, 13.756], [5.473, 1.553, 14.84], [5.083, 5.743, 17.564], [5.988, 7.977, 16.301], [2.075, 7.213, 12.973], [3.819, 7.485, 17.362], [5.319, 3.048, 18.799], [3.819, 5.779, 19.771], [8.852, 7.475, 18.324], [5.611, 6.558, 12.466], [2.432, 9.184, 10.391], [8.114, 7.482, 14.544], [10.112, 8.256, 16.196]]}, "run_times": ["melt and quench of 2 cells with the learned potential PET-MAD, 64 runs (168 atoms): 2,061 to 4,903 s each on 4 vCPUs (AMD EPYC, Intel Xeon).", "r²SCAN relaxation, 128 runs (168 atoms): 101 to 600 s each on 16 vCPUs (AMD EPYC, Intel Xeon).", "HSE06 single point, 4 runs (168 atoms): 434 to 776 s each on 16 vCPUs (AMD EPYC, Intel Xeon)."]}